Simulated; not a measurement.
{"step": "cyclo[CH(SiCl)CHCHCHCH]* → (Cp)* + SiCl*", "abbreviations": {"Cp": "cyclopentadienyl, C5H5"}, "face": "NbSi₂(10-12)", "about": "Part of a network of reactions for the thermal atomic layer deposition of NbSi2 on itself. The slab was cut from the crystal at rev-vdW-DF2's lattice (a = 4.810, c = 6.607 Å), and is 7.6 Å thick, with its lowest 52% of atoms held and Si outermost. In rev-vdW-DF2 it had the lowest surface energy, by only 1 to 3%, of 24 endings of 6 low-index faces that aren't polar, each in its smallest cell, at chemical potentials midway between those of the film's equilibria with its two neighbouring solids. In rev-vdW-DF2's tests of this slab with Cl, CO and an adatom, a finer k-mesh than the energies' moved an energy of adsorption by up to 0.006 eV (0.5%), a wider cell (where the site was the same) by 0.01 eV (1.0%), and more held layers by 0.03 eV (2.5%), where the percentages are of those energies' mean size.", "method": "Plane-wave PAW DFT in our DFT code. rev-vdW-DF2 made the structures and vibrations, from starts that learned potentials proposed, and r²SCAN+rVV10, optB88-vdW and RPBE are single points on those structures. optB88-vdW is close kin to rev-vdW-DF2, so their agreement shows little, and RPBE has no dispersion, so it binds large fragments too weakly. A star marks what is adsorbed. Each fragment is alone in its cell on a clean face, where a film that grows is crowded and rough. Energies are electronic, with no zero-point energy unless they say so. The slab is Nb27Si60, with its lowest 45 atoms held, in a cell of 1.53 nm² by 25 Å, with a dipole correction. Its k-mesh is 2×2 shifted for structures and 3×3 shifted for energies, which are extrapolated from a Gaussian smearing of 0.2 eV. Each energy had a search for lower electronic states. rev-vdW-DF2's also tested for a magnet, and the other methods have spin only where it found one. Wavenumbers are with the slab held still, so by the reduced mass the stretch of a bond to one of its atoms is too low, by up to about half where that atom is much the lighter. Reactants and products are each at their lowest found, and apart, from runs that aren't among those timed here. Atoms count as bonded within 1.22 times the sum of their covalent radii plus 0.1 Å, and hollows of different stacking aren't told apart.", "search": "The learned potential PET-MAD began 18 scans and 40 guesses with the bonds half made, and refined the lowest, which it also tried at 24 other places. Another learned potential climbed from 32 copies of the lowest tops. DFT tried 3 of the lowest paths, and a lower one may exist. Moves between sites and conformers are taken to be faster than the step. One calculator jumped between all these structures, which is the likely cause of any warning on its trajectory's energy.", "known_errors": ["Against 15 barriers of small molecules on Ru, Rh, Ir and NiAl, derived from measurements (three are those of functionals that match molecular beams, one of them RPBE), the mean absolute error was 0.41 eV (46% of the mean size) in rev-vdW-DF2, 0.50 (55%) in r²SCAN+rVV10, 0.35 (39%) in optB88-vdW and 0.16 (18%) in RPBE. On average rev-vdW-DF2 put the 7 from the gas 0.56 eV (77%) too low, the 5 splittings on the surface 0.29 eV (31%) too low and the 3 recombinations 0.28 eV (22%) too high. In rev-vdW-DF2, 29 differences between them of over 0.2 eV (0.87 on average) were 58% off, and 86% had the right sign. So rev-vdW-DF2 missed our pass mark (0.2 eV and 25%, with differences under 50% off and 85% right in sign). RPBE met it. Trends between faces are barely tested. No measured case had a halogen, a precursor or a large ligand, or was on Mo or a silicide.", "A random 162 steps were searched again on PET-MAD alone, about three times as hard and from another seed. In rev-vdW-DF2 its top was over 0.1 eV lower (about 14% of a typical barrier) in 24, and that much higher in 11. Only 10 of the lower ones were converged saddles that lead to the products, and those were at most 0.5 eV lower.", "As a test of the program alone, VASP made r²SCAN+rVV10 single points on the same structures for 1099 steps of smaller fragments without spin. Its barriers differed from our DFT code's by a mean 0.004 eV (0.6% of their mean size), and by at most 0.03."], "outcome": "The top is a saddle that was converged on DFT's forces, with a negative curvature along its mode. DFT relaxations from its two sides gave the structures before and after it. Those could stop at 0.05 eV/Å, so either may be a shelf and no true minimum.", "top_above_the_reactants_eV": {"rev-vdW-DF2": 0.52, "r²SCAN+rVV10": 0.54, "optB88-vdW": 0.49, "RPBE": 0.37, "range": "0.17 eV, 35% of their mean size (0.05 eV without RPBE)"}, "reaction_energy_eV": {"rev-vdW-DF2": -0.29, "r²SCAN+rVV10": -0.44, "optB88-vdW": -0.29, "RPBE": -0.53, "range": "0.24 eV, 62% of their mean size (0.15 eV without RPBE)", "signs": "agree"}, "rates": {"about": "By transition-state theory, at kT/h over the highest in free energy of the top and the two sides, with no tunnelling, diffusion or count of equivalent paths. Where two fragments meet, a constant is per site, and is to be multiplied by both coverages. The adsorbate's atoms vibrate harmonically on a rigid slab, with imaginary modes and those under 50 cm⁻¹ raised to that, which understates the entropy of what is loosely bound.", "°C": [200, 300, 400], "forward": {"rev-vdW-DF2_zero_point_change_to_the_top_eV": -0.02, "rev-vdW-DF2_prefactor_over_the_top_at_300_°C_per_s": "5.1e+13", "log10_rate_constant_per_s": {"rev-vdW-DF2": [8.3, 9.3, 10.0], "r²SCAN+rVV10": [8.1, 9.2, 9.9], "optB88-vdW": [8.7, 9.6, 10.3], "RPBE": [9.9, 10.6, 11.1], "range": [1.8, 1.4, 1.2], "range_without_RPBE": [0.6, 0.4, 0.4]}}, "backward": {"rev-vdW-DF2_zero_point_change_to_the_top_eV": -0.01, "rev-vdW-DF2_prefactor_over_the_top_at_300_°C_per_s": "6.1e+12", "log10_rate_constant_per_s": {"rev-vdW-DF2": [4.2, 5.7, 6.8], "r²SCAN+rVV10": [2.4, 4.2, 5.5], "optB88-vdW": [4.6, 6.0, 7.0], "RPBE": [3.2, 4.9, 6.1], "range": [2.2, 1.8, 1.5], "range_without_RPBE": [2.2, 1.8, 1.5]}}}, "in_rev-vdW-DF2": {"apart": {"cyclo[CH(SiCl)CHCHCHCH]*": "Si to 2 Nb and 3 Si; C to 1 Si (×2)", "(Cp)*": "C to 1 Nb (×2); C to 1 Si", "SiCl*": "Si to 2 Nb and 2 Si"}, "along_the_path": {"before": {"eV_against_the_top_on_the_structures_mesh": -0.5, "parting_Si2–C3_Å": 1.96, "bonded": "Si to 2 Nb and 3 Si; C to 1 Si (×2)"}, "top": {"eV_against_the_top_on_the_structures_mesh": 0.0, "parting_Si2–C3_Å": 2.68, "bonded": "Si to 2 Nb and 2 Si; C to 1 Si"}, "after": {"eV_against_the_top_on_the_structures_mesh": -0.1, "parting_Si2–C3_Å": 3.35, "bonded": "Si to 2 Nb and 3 Si; C to 1 Si"}}, "at_the_top": {"bonds_to_the_slab_Å": {"Si2–Si(s)": [2.6, 2.63], "Si2–Nb(s)": [2.65, 2.66], "C11–Si(s)": [2.0]}, "own_bonds_Å": {"Cl1–Si2": 2.15, "C3–C5": 1.38, "C5–C7": 1.43, "C7–C9": 1.37, "C3–C11": 1.48, "C9–C11": 1.48}, "bader_charge_e": -0.74, "bader_charges_e": {"Cl1": -0.72, "Si2": 0.48, "C3": -0.12, "C5": -0.02, "C7": -0.04, "C9": -0.06, "C11": -0.53}, "work_function_eV": {"clean": 4.98, "with_it": 4.71}, "d_band_centre_of_the_bonded_atoms_when_clean_eV": 0.6, "largest_move_of_a_slab_atom_Å": 0.13, "wavenumbers_cm-1": "105i 57 61 68 101 139 148 186 217 233 279 434 544 627 741 760 802 807 879 891 913 954 978 1042 1063 1097 1205 1270 1371 1396 1498 2962 3108 3116 3128 3140", "structure_Å": "Cl1 0.00 0.00 2.28; Si2 -0.33 -1.18 0.51; C3 -1.14 -2.95 2.34; H4 -0.09 -2.81 2.57; C5 -2.21 -2.27 2.89; H6 -2.15 -1.35 3.46; C7 -3.42 -2.98 2.59; H8 -4.42 -2.66 2.89; C9 -3.12 -4.10 1.86; H10 -3.81 -4.85 1.50; C11 -1.66 -4.13 1.61; H12 -1.14 -5.08 1.80; Nb(s) -2.01 -1.52 -1.51; Nb(s) 1.05 -2.71 -1.17; Si(s) -1.15 0.97 -0.70; Si(s) 1.92 -0.26 -0.49; Si(s) -1.33 -3.82 -0.33"}}, "run_times": ["a search for a fragment's poses with the learned potential PET-MAD (99 atoms): 1,264 s on 16 vCPUs (Intel Xeon).", "a search for a step's saddles with the learned potential PET-MAD (99 atoms): 780 s on 16 vCPUs (Intel Xeon).", "rev-vdW-DF2 search for a saddle and its ends in our DFT code, with the learned potential PET-MAD choosing the steps (99 atoms): 1,022 s on 16 vCPUs (AMD EPYC).", "rev-vdW-DF2 relaxation of a slab in our DFT code (87 atoms): 33 s on 16 vCPUs (AMD EPYC).", "rev-vdW-DF2 single point on a slab in our DFT code, with a search for lower electronic states, 3 runs (87 to 99 atoms): 16 to 324 s each on 16 vCPUs (AMD EPYC, Intel Xeon).", "r²SCAN+rVV10 single point on a slab in our DFT code, with a search for lower electronic states, 2 runs (87 to 99 atoms): 89 to 142 s each on 16 vCPUs (AMD EPYC).", "optB88-vdW single point on a slab in our DFT code, with a search for lower electronic states, 2 runs (87 to 99 atoms): 48 to 51 s each on 16 vCPUs (AMD EPYC).", "RPBE single point on a slab in our DFT code, with a search for lower electronic states, 2 runs (87 to 99 atoms): 24 to 44 s each on 16 vCPUs (AMD EPYC).", "searches for saddles and their ends with a learned potential, and not DFT (99 atoms): 32 s on one shared H100.", "rev-vdW-DF2 force constants of an adsorbate by finite differences in our DFT code, 2 runs (99 atoms): 730 to 1,212 s each on 16 vCPUs (AMD EPYC, Intel Xeon)."]}